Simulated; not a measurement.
{"formula": "ZrSeSBr2", "space_group": "P-1", "property": "orbital make-up of the electronic states", "method": {"name": "r²SCAN+rVV10, with Löwdin's projections of the states", "program": "our DFT code", "known_error": "In our tests on 61 crystals, our DFT code and VASP agreed within 0.05 eV on a centre and 1 point on a share nine times in ten, but another choice of orbitals often changes a share by 10 to 60% of itself, and typically moves a centre by 0.1 eV, or by 0.3 for an early metal's d and 0.7 for a metal's p."}, "notes": ["Our DFT code projects the states on free atoms' orbitals, made orthogonal by Löwdin's method, and our own script averages over energy, so counts and shares are approximate.", "A shell's centre is the mean energy of the middle 80% of its filled states, over all its element's atoms, and its marks are the means around their 10% and 90% points. Its count includes its share of the bonds, so a formally empty shell has one too.", "Energies are from the valence-band top, and states are counted down to −17 eV. A shell may have gaps between its marks, so its centre is a mean and needn't be a level. Weight in a distant band can pull a mark far out, and the centre too.", "The shares of the highest filled and the lowest empty state are means over any states that are degenerate with them. Those within 0.3 eV can differ, since a flatter band nearby can outweigh that state.", "The rest of the states lies in shells that aren't named, such as most elements' outer s, or in no orbital, as between the atoms. Most metals' empty p shells aren't projected on, so their neighbours' counts and shares take in part of that weight.", "These states are calculated without spin–orbit coupling, which would split Br 4p and Se 4p.", "The remaining notes are on the crystal's structure and ground state.", "The gap in r²SCAN+rVV10 is typically 20 to 30% too narrow, by our tests."], "values": {"filled_shells": {"Zr 4d": {"electrons_per_atom": 2.7, "centre_eV": null, "lower_mark_eV": null, "upper_mark_eV": -0.7}, "Se 4p": {"electrons_per_atom": 4.1, "centre_eV": -2.66, "lower_mark_eV": -5.7, "upper_mark_eV": -0.5}, "S 3p": {"electrons_per_atom": 4.3, "centre_eV": -3.29, "lower_mark_eV": -5.7, "upper_mark_eV": -0.8}, "Br 4p": {"electrons_per_atom": 5.3, "centre_eV": -2.73, "lower_mark_eV": -4.3, "upper_mark_eV": -1.4}}, "shares_within_0.3_eV_of_the_valence_band_top_percent": {"Se 4p": 44, "S 3p": 26, "Zr 4d": 18, "Br 4p": 10, "the rest": 2}, "shares_within_0.3_eV_of_the_conduction_band_bottom_percent": {"Zr 4d": 74, "Br 4p": 9, "S 3p": 7, "Se 4p": 5, "the rest": 4}, "shares_of_the_highest_filled_state_percent": {"Se 4p": 44, "S 3p": 25, "Zr 4d": 16, "Br 4p": 13, "the rest": 2}, "shares_of_the_lowest_empty_state_percent": {"Zr 4d": 81, "S 3p": 6, "Br 4p": 5, "Se 4p": 5, "the rest": 3}}, "structure": {"cell": {"a": 6.764, "b": 6.998, "c": 7.371, "alpha": 67.93, "beta": 66.68, "gamma": 61.13}, "sites": [["Zr", "2i", 0.1387, 0.2187, 0.0009], ["Se", "2i", 0.0739, 0.5824, 0.6713], ["S", "2i", 0.2353, 0.4738, 0.1041], ["Br", "2i", 0.1897, 0.9766, 0.7596], ["Br", "2i", 0.3978, 0.8549, 0.24]], "relaxed_in": "r²SCAN+rVV10", "starting_structure": "a calculated one from the Open Quantum Materials Database"}, "ground_state": {"method": "r²SCAN+rVV10", "program": "our DFT code", "energy_above_hull_meV_per_atom": 11, "magnetic_order": "none"}, "notes_on_the_results": {"notes": ["Part of Zr 4d lies far down, among the s bands, which pull its lower mark down to −10.4 eV, and can pull its centre too, which comes out at −3.21 eV, so neither is given as a value."]}, "run_times": {"this_property": ["Our DFT code, r²SCAN+rVV10 single point with density of states (10 atoms, 100 k-points, 900-point k-mesh for the density of states): 76 s on 16 vCPUs (Intel Xeon)."]}}